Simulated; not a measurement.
{"material": "amorphous SiO₂/largely crystalline HfO₂ with an oxide layer of 75% Th and 25% Ge", "family": "dipole layers between amorphous silica and largely crystalline hafnia", "design": {"dopant": "Ge", "codopant": "Th", "share": 75}, "added_cations_1e14_per_cm2": {"Ge": 1.81, "Th": 5.44}, "method": "Learned potentials made this structure. NEP89 quenched the two films, and PET-MAD relaxed them, and then, with every mass set to 25 u, melted the middle of the stack at 5000 K, held it at 3200 K for 4.5 ps, cooled it to 1400 K in 9 ps and then to 100 K, and relaxed it. r²SCAN at 500 eV (PAW, Γ point, dipole correction) then relaxed it for up to 12 steps, towards 0.12 eV/Å. Atoms tagged 0 stayed where the potentials put them, and those tagged 2 moved as one body. The undoped stacks' and crystalline oxides' values were calculated beforehand in the DFT code, with the same PAW files. A threshold shift is the vacuum step of a blank, which is the same stack with a layer of HfO₂, less this stack's.", "check_against_measurements": "This method missed its check: for six elements, differences between mean shifts were 0.32 V off, where 0.25 was allowed and predicting no change gives 0.44. That supports a large change's direction, and not its size. The other quantities are unchecked. No measured shift was compared for Ge. No measured shift was compared for Th.", "limits": "There is no silicon channel, gate metal or fixed charge, and the layer was put at the interface by hand. The potentials have no explicit long-range electrostatics. PET-MAD's energies favour large dipoles more than r²SCAN's do, so it probably exaggerates differences between layers. The slab's free faces can set its gap. The melt's height is fixed by an assumed volume for each oxide, which the added thickness mostly repeats.", "note": "This is one small glass. Its step scatters from glass to glass by 0.6 to 1.2 V, depending on the layer, so only the mean of many is a prediction. A state's shares are as the DFT code divides it among the atoms, and another division would give other shares.", "zero_of_the_shifts": "The blank only adds HfO₂ to HfO₂, which should shift nothing, yet its vacuum step lies 0.26 ± 0.05 V from that of the stack with no layer, for an unknown cause. So the zero of these shifts is unsure by about that much, and those from the blank were mostly more negative than the measured ones.", "threshold_shift_of_all_cells_V": {"mean": -0.305, "standard_error": 0.062, "cells": 126, "mean_from_the_stack_with_no_layer": -0.036}, "r2SCAN": {"vacuum_step_hafnia_less_silica_eV": -1.71, "slab_gap_eV": 4.033, "highest_filled_state_shares": {"Si": 0.02, "O": 0.95, "Hf": 0.0, "Th": 0.03, "Ge": 0.0}, "lowest_empty_state_shares": {"Si": 0.0, "O": 0.39, "Hf": 0.6, "Th": 0.01, "Ge": 0.0}, "threshold_shift_V": -0.085, "largest_force_left_eV_per_angstrom": 0.105, "dopants": {"Ge": {"effective_coordination_number": 4.36, "oxygen_bond_angstrom": 1.787, "share_of_its_oxygens_on_Si": 0.11, "share_of_its_oxygens_on_Hf": 0.67}, "Th": {"effective_coordination_number": 5.19, "oxygen_bond_angstrom": 2.33, "share_of_its_oxygens_on_Si": 0.26, "share_of_its_oxygens_on_Hf": 0.67}}, "Si_O_Si_bridges": 42, "oxygens_on_one_Si": 12, "O_O_bonds": 0}, "structure_from_the_learned_potentials": {"cell_angstrom": [10.5, 10.5, 30.0], "elements": "Si O O Si O O Si O O O O O O O O O O O Si Si O Si O O O O Si Si O O Si O O Si Si O Si O Si Si O O O O Si Si O O O O O O O Si Si O O O Si Si Si O O Si O O O Si O O O Si O O O O Hf O O O O Hf O O O O Hf O O O O O O Hf O Hf O O Hf O O O O Hf Hf Hf Hf Hf O Hf Hf Hf Hf O Hf Hf Hf O Hf O O O O Hf O Hf O O O O O O O O O O Hf O O Hf O Hf O O Th O O O O Ge Th O O O O Th O O O Th O Th Th O Ge O O O", "tags": "001001101000110110010000100110111011001001111000011011011100100101110101111211211112112222121222212212221121211121221122111221112212122211222112111111111111111111111111", "positions_angstrom": [[9.808, 4.388, 6.268], [6.827, 3.411, 8.062], [9.361, 2.338, 14.409], [0.954, 9.727, 6.716], [6.502, 7.398, 5.72], [4.884, 6.597, 10.108], [2.943, 4.467, 9.405], [2.878, 5.903, 8.624], [8.659, 7.537, 10.037], [0.759, 0.532, 5.73], [5.803, 4.938, 6.272], [9.678, 7.114, 7.724], [6.697, 4.98, 16.082], [4.801, 10.459, 11.679], [9.866, 4.404, 7.883], [3.163, 8.399, 9.579], [0.514, 1.288, 11.685], [4.779, 7.23, 7.557], [6.358, 0.833, 6.704], [9.552, 1.53, 10.959], [8.28, 4.0, 5.874], [10.03, 7.358, 6.161], [0.396, 3.266, 5.776], [7.738, 0.859, 7.603], [6.36, 4.202, 10.604], [0.888, 8.255, 6.035], [6.811, 3.658, 6.466], [9.983, 6.898, 10.751], [1.718, 9.493, 11.759], [4.859, 0.7, 7.42], [10.399, 4.093, 9.377], [4.248, 8.908, 14.316], [5.214, 5.568, 12.516], [3.263, 0.778, 7.854], [5.818, 3.299, 9.374], [3.13, 5.232, 14.286], [3.914, 7.117, 8.9], [10.159, 9.804, 7.738], [4.28, 1.214, 10.788], [6.037, 6.415, 6.915], [4.265, 3.652, 8.881], [0.306, 4.789, 13.76], [5.623, 1.836, 10.047], [1.501, 3.746, 9.292], [4.142, 6.054, 11.445], [0.844, 1.93, 6.581], [7.196, 6.24, 8.074], [6.655, 10.052, 5.723], [10.175, 5.834, 5.594], [3.594, 2.132, 12.002], [9.602, 2.943, 10.208], [2.39, 1.992, 7.144], [3.114, 7.253, 11.951], [1.009, 0.098, 12.684], [7.415, 8.677, 6.117], [10.129, 5.364, 10.316], [9.818, 7.195, 12.308], [3.272, 0.908, 9.497], [9.21, 0.554, 8.25], [8.287, 7.394, 8.492], [6.446, 4.46, 12.227], [6.299, 2.237, 5.859], [8.869, 8.301, 5.473], [2.223, 8.22, 10.911], [10.222, 1.77, 7.78], [8.474, 1.296, 12.148], [2.0, 0.504, 13.885], [8.829, 1.0, 13.706], [7.6, 8.695, 7.759], [9.16, 0.424, 9.848], [2.43, 9.941, 7.384], [9.506, 9.753, 19.525], [0.34, 8.778, 16.582], [7.729, 2.492, 17.365], [2.846, 5.368, 20.884], [6.264, 9.032, 24.516], [3.524, 1.5, 16.943], [2.391, 7.688, 20.009], [2.766, 9.035, 24.518], [7.767, 5.967, 18.553], [8.938, 8.265, 19.556], [7.819, 6.655, 20.434], [3.829, 2.18, 14.997], [4.51, 6.63, 22.514], [9.798, 2.415, 19.804], [6.236, 5.488, 20.863], [4.509, 2.632, 24.09], [9.762, 6.593, 24.475], [1.012, 9.354, 22.705], [2.762, 3.78, 24.527], [6.355, 2.693, 20.011], [6.26, 1.339, 24.461], [7.543, 0.388, 14.508], [2.763, 10.469, 22.984], [1.005, 1.384, 22.505], [6.264, 10.47, 22.988], [4.508, 1.379, 22.504], [4.318, 5.459, 18.896], [9.764, 10.474, 22.991], [9.764, 9.037, 24.522], [9.667, 5.658, 20.834], [4.513, 9.352, 22.699], [8.013, 1.383, 22.508], [4.514, 7.886, 24.094], [2.089, 8.43, 17.982], [7.5, 0.594, 16.606], [1.01, 2.632, 24.095], [1.2, 1.172, 20.236], [6.257, 3.78, 24.517], [1.031, 6.162, 20.206], [8.012, 1.643, 20.408], [4.599, 1.538, 20.417], [8.015, 7.886, 24.095], [3.023, 2.811, 20.469], [6.261, 5.22, 22.994], [2.761, 5.221, 23.0], [4.352, 6.924, 20.283], [4.654, 0.578, 18.684], [1.013, 7.888, 24.1], [9.76, 1.341, 24.465], [1.426, 4.553, 18.894], [2.856, 0.246, 20.858], [10.133, 10.368, 13.685], [9.762, 5.223, 23.001], [8.016, 6.632, 22.512], [0.81, 0.058, 15.711], [7.086, 9.214, 17.309], [6.27, 0.202, 20.794], [8.013, 4.106, 22.708], [8.017, 9.355, 22.702], [8.269, 0.225, 18.937], [2.763, 6.593, 24.471], [4.287, 8.364, 18.682], [2.758, 1.338, 24.456], [1.012, 4.107, 22.713], [6.266, 6.59, 24.465], [3.145, 7.242, 14.662], [0.561, 7.015, 18.434], [4.508, 4.103, 22.702], [8.011, 2.634, 24.094], [9.76, 3.783, 24.527], [5.91, 9.447, 18.934], [2.52, 10.208, 16.822], [1.008, 6.634, 22.517], [9.248, 7.11, 17.111], [9.617, 4.815, 16.763], [1.304, 7.618, 14.136], [9.639, 0.751, 16.55], [3.149, 4.813, 11.014], [3.094, 4.146, 19.288], [2.398, 3.325, 13.742], [4.046, 3.175, 18.007], [7.816, 5.202, 12.645], [9.681, 0.102, 20.932], [9.158, 6.692, 14.908], [6.305, 4.25, 18.024], [0.561, 9.943, 19.075], [2.829, 7.307, 16.562], [6.207, 7.984, 20.307], [8.259, 4.35, 14.62], [6.374, 3.238, 13.289], [10.364, 2.895, 17.518], [4.933, 0.422, 13.847], [1.73, 1.782, 18.464], [10.498, 6.518, 13.762], [1.485, 2.117, 15.968], [5.492, 0.837, 16.256], [0.89, 7.565, 10.301]]}, "structure_after_r2SCAN": {"cell_angstrom": [10.5, 10.5, 30.0], "elements": "Si O O Si O O Si O O O O O O O O O O O Si Si O Si O O O O Si Si O O Si O O Si Si O Si O Si Si O O O O Si Si O O O O O O O Si Si O O O Si Si Si O O Si O O O Si O O O Si O O O O Hf O O O O Hf O O O O Hf O O O O O O Hf O Hf O O Hf O O O O Hf Hf Hf Hf Hf O Hf Hf Hf Hf O Hf Hf Hf O Hf O O O O Hf O Hf O O O O O O O O O O Hf O O Hf O Hf O O Th O O O O Ge Th O O O O Th O O O Th O Th Th O Ge O O O", "tags": "001001101000110110010000100110111011001001111000011011011100100101110101111211211112112222121222212212221121211121221122111221112212122211222112111111111111111111111111", "positions_angstrom": [[9.808, 4.388, 6.268], [6.827, 3.411, 8.062], [9.476, 2.416, 14.311], [0.954, 9.727, 6.716], [6.502, 7.398, 5.72], [4.894, 6.6, 10.087], [2.955, 4.469, 9.407], [2.878, 5.903, 8.624], [8.674, 7.556, 10.03], [0.759, 0.532, 5.73], [5.803, 4.938, 6.272], [9.678, 7.114, 7.724], [6.862, 5.069, 15.906], [4.84, 10.425, 11.599], [9.866, 4.404, 7.883], [3.215, 8.44, 9.521], [0.584, 1.354, 11.612], [4.779, 7.23, 7.557], [6.358, 0.833, 6.704], [9.602, 1.573, 10.914], [8.28, 4.0, 5.874], [10.03, 7.358, 6.161], [0.396, 3.266, 5.776], [7.738, 0.859, 7.603], [6.347, 4.254, 10.542], [0.888, 8.255, 6.035], [6.811, 3.658, 6.466], [10.049, 6.955, 10.665], [1.716, 9.521, 11.622], [4.859, 0.7, 7.42], [10.427, 4.126, 9.364], [4.438, 8.836, 14.236], [5.262, 5.662, 12.474], [3.263, 0.778, 7.854], [5.817, 3.305, 9.354], [3.242, 5.214, 14.216], [3.914, 7.117, 8.9], [10.159, 9.804, 7.738], [4.326, 1.198, 10.74], [6.037, 6.415, 6.915], [4.265, 3.652, 8.881], [0.453, 4.857, 13.556], [5.665, 1.834, 10.009], [1.518, 3.743, 9.29], [4.146, 6.079, 11.421], [0.844, 1.93, 6.581], [7.196, 6.24, 8.074], [6.655, 10.052, 5.723], [10.175, 5.834, 5.594], [3.666, 2.134, 11.926], [9.61, 2.992, 10.19], [2.39, 1.992, 7.144], [3.084, 7.267, 11.866], [1.081, 0.13, 12.57], [7.415, 8.677, 6.117], [10.196, 5.407, 10.295], [10.034, 7.334, 12.21], [3.281, 0.908, 9.485], [9.21, 0.554, 8.25], [8.287, 7.394, 8.492], [6.528, 4.615, 12.122], [6.299, 2.237, 5.859], [8.869, 8.301, 5.473], [2.228, 8.243, 10.803], [10.222, 1.77, 7.78], [8.532, 1.359, 12.103], [2.115, 0.475, 13.747], [8.945, 1.062, 13.64], [7.6, 8.695, 7.759], [9.191, 0.441, 9.846], [2.43, 9.941, 7.384], [9.655, 9.826, 19.318], [0.493, 8.827, 16.414], [7.925, 2.563, 17.287], [2.991, 5.424, 20.66], [6.41, 9.111, 24.284], [3.688, 1.53, 16.804], [2.534, 7.737, 19.816], [2.912, 9.114, 24.286], [7.926, 6.032, 18.361], [9.097, 8.336, 19.377], [7.965, 6.743, 20.219], [3.968, 2.126, 14.834], [4.656, 6.708, 22.281], [9.963, 2.48, 19.603], [6.386, 5.562, 20.635], [4.655, 2.711, 23.858], [9.908, 6.672, 24.243], [1.158, 9.433, 22.472], [2.908, 3.859, 24.295], [6.494, 2.775, 19.809], [6.406, 1.418, 24.228], [7.687, 0.419, 14.437], [2.909, 10.548, 22.752], [1.151, 1.463, 22.273], [6.41, 10.549, 22.756], [4.654, 1.458, 22.272], [4.473, 5.515, 18.687], [9.91, 10.552, 22.758], [9.91, 9.116, 24.29], [9.806, 5.717, 20.618], [4.659, 9.431, 22.467], [8.159, 1.462, 22.276], [4.66, 7.965, 23.862], [2.229, 8.473, 17.809], [7.685, 0.658, 16.513], [1.156, 2.71, 23.863], [1.359, 1.253, 20.022], [6.403, 3.859, 24.285], [1.164, 6.213, 19.978], [8.163, 1.723, 20.171], [4.746, 1.629, 20.194], [8.161, 7.965, 23.863], [3.144, 2.879, 20.288], [6.407, 5.299, 22.762], [2.907, 5.3, 22.768], [4.501, 6.986, 20.068], [4.744, 0.604, 18.508], [1.159, 7.967, 23.868], [9.906, 1.42, 24.233], [1.583, 4.604, 18.666], [3.002, 0.314, 20.643], [10.221, 10.419, 13.581], [9.908, 5.302, 22.769], [8.162, 6.711, 22.28], [0.966, 0.088, 15.566], [7.247, 9.243, 17.142], [6.419, 0.281, 20.563], [8.159, 4.185, 22.475], [8.163, 9.434, 22.47], [8.424, 0.289, 18.709], [2.909, 6.672, 24.239], [4.432, 8.402, 18.484], [2.904, 1.417, 24.223], [1.158, 4.186, 22.48], [6.412, 6.669, 24.233], [3.32, 7.197, 14.586], [0.686, 7.062, 18.238], [4.654, 4.182, 22.47], [8.157, 2.713, 23.862], [9.906, 3.862, 24.295], [6.032, 9.497, 18.727], [2.684, 10.247, 16.65], [1.154, 6.713, 22.285], [9.382, 7.163, 16.906], [9.772, 4.881, 16.523], [1.486, 7.653, 14.09], [9.802, 0.798, 16.399], [3.18, 4.81, 11.016], [3.247, 4.214, 19.102], [2.476, 3.31, 13.635], [4.214, 3.209, 17.868], [7.896, 5.408, 12.427], [9.801, 0.176, 20.714], [9.306, 6.778, 14.707], [6.466, 4.326, 17.841], [0.711, 10.007, 18.88], [2.984, 7.279, 16.474], [6.349, 8.059, 20.103], [8.388, 4.469, 14.384], [6.571, 3.417, 13.208], [10.52, 2.984, 17.307], [5.051, 0.358, 13.769], [1.894, 1.833, 18.249], [10.694, 6.586, 13.625], [1.6, 2.196, 15.754], [5.674, 0.892, 16.169], [0.921, 7.619, 10.107]]}, "run_times": ["melt and quench of 2 cells with the learned potential PET-MAD, 64 runs (168 atoms): 3,576 to 6,918 s each on 4 vCPUs (AMD EPYC, Intel Xeon).", "r²SCAN relaxation, 127 runs (168 atoms): 183 to 1,219 s each on 16 vCPUs (AMD EPYC, Intel Xeon).", "HSE06 single point, 4 runs (168 atoms): 518 to 1,259 s each on 16 vCPUs (AMD EPYC, Intel Xeon)."]}